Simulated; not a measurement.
{"step": "Ta(N(CH3)2)3(NH2)* → Ta(N(CH3)2)2(NH2)* + N(CH3)2*", "face": "ε-TaN(10-11)", "about": "Part of a network of reactions for the thermal atomic layer deposition of TaN on itself. The slab was cut from the crystal at rev-vdW-DF2's lattice (a = 5.210, c = 2.913 Å), and is 9.2 Å thick, with its lowest 58% of atoms held and N outermost. In rev-vdW-DF2 it had the lowest surface energy of 12 endings with the film's own formula, of 4 low-index faces that aren't polar, each in its smallest cell. In rev-vdW-DF2's tests of this slab with Cl, CO and an adatom, a finer k-mesh than the energies' moved an energy of adsorption by up to 0.02 eV (0.7%), a wider cell (where the site was the same) by 0.006 eV (0.3%), and more held layers by 0.03 eV (1.1%), where the percentages are of those energies' mean size. Vibrations are taken on a rigid slab, so by the reduced mass the stretch of a bond to one of its N, other than H's, can be a quarter or more too low. The film is taken to be this form of the crystal, though it may grow in another, or be amorphous.", "method": "Plane-wave PAW DFT in our DFT code. rev-vdW-DF2 made the structures and vibrations, from starts that learned potentials proposed, and r²SCAN+rVV10, optB88-vdW and RPBE are single points on those structures. optB88-vdW is close kin to rev-vdW-DF2, so their agreement shows little, and RPBE has no dispersion, so it binds large fragments too weakly. A star marks what is adsorbed. Each fragment is alone in its cell on a clean face, where a film that grows is crowded and rough. Energies are electronic, with no zero-point energy unless they say so. The slab is Ta84N84, with its lowest 98 atoms held, in a cell of 1.96 nm² by 27.5 Å, with a dipole correction. Its k-mesh is 2×2 shifted for structures and 2×2 shifted for energies, which are extrapolated from a Gaussian smearing of 0.2 eV. Each energy had a search for lower electronic states. rev-vdW-DF2's also tested for a magnet, and the other methods have spin only where it found one. Wavenumbers are with the slab held still, so by the reduced mass the stretch of a bond to one of its atoms is too low, by up to about half where that atom is much the lighter. Reactants and products are each at their lowest found, and apart, from runs that aren't among those timed here. Atoms count as bonded within 1.22 times the sum of their covalent radii plus 0.1 Å, and hollows of different stacking aren't told apart.", "search": "The learned potential PET-MAD began 18 scans and 40 guesses with the bonds half made, and refined the lowest, which it also tried at 24 other places. Another learned potential climbed from 32 copies of the lowest tops. DFT tried 3 of the lowest paths, and a lower one may exist. Moves between sites and conformers are taken to be faster than the step. One calculator jumped between all these structures, which is the likely cause of any warning on its trajectory's energy.", "known_errors": ["Against 15 barriers of small molecules on Ru, Rh, Ir and NiAl, derived from measurements (three are those of functionals that match molecular beams, one of them RPBE), the mean absolute error was 0.41 eV (46% of the mean size) in rev-vdW-DF2, 0.50 (55%) in r²SCAN+rVV10, 0.35 (39%) in optB88-vdW and 0.16 (18%) in RPBE. On average rev-vdW-DF2 put the 7 from the gas 0.56 eV (77%) too low, the 5 splittings on the surface 0.29 eV (31%) too low and the 3 recombinations 0.28 eV (22%) too high. In rev-vdW-DF2, 29 differences between them of over 0.2 eV (0.87 on average) were 58% off, and 86% had the right sign. So rev-vdW-DF2 missed our pass mark (0.2 eV and 25%, with differences under 50% off and 85% right in sign). RPBE met it. Trends between faces are barely tested. No measured case had a halogen, a precursor or a large ligand, or was on Mo or a silicide.", "In all 26 whole reactions that were checked against tabulated enthalpies (of metal halides, carbonyls and RuO₄), all four methods put the way from the gaseous precursor to the film too far uphill, by a mean 1.6 to 1.9 eV a molecule (47% to 57% of the mean size). Their spread doesn't show this error, and how it's shared among the steps is unknown.", "A random 162 steps were searched again on PET-MAD alone, about three times as hard and from another seed. In rev-vdW-DF2 its top was over 0.1 eV lower (about 14% of a typical barrier) in 24, and that much higher in 11. Only 10 of the lower ones were converged saddles that lead to the products, and those were at most 0.5 eV lower.", "As a test of the program alone, VASP made r²SCAN+rVV10 single points on the same structures for 1099 steps of smaller fragments without spin. Its barriers differed from our DFT code's by a mean 0.004 eV (0.6% of their mean size), and by at most 0.03."], "outcome": "The top is a saddle that was converged on DFT's forces, with a negative curvature along its mode. DFT relaxations from its two sides gave the structures before and after it. Those could stop at 0.05 eV/Å, so either may be a shelf and no true minimum.", "top_above_the_reactants_eV": {"rev-vdW-DF2": 0.6, "r²SCAN+rVV10": 0.7, "optB88-vdW": 0.58, "RPBE": 0.38, "range": "0.32 eV, 57% of their mean size (0.12 eV without RPBE)"}, "reaction_energy_eV": {"rev-vdW-DF2": -0.5, "r²SCAN+rVV10": -0.44, "optB88-vdW": -0.52, "RPBE": -0.97, "range": "0.53 eV, 87% of their mean size (0.08 eV without RPBE)", "signs": "agree"}, "rates": {"about": "By transition-state theory, at kT/h over the highest in free energy of the top and the two sides, with no tunnelling, diffusion or count of equivalent paths. Where two fragments meet, a constant is per site, and is to be multiplied by both coverages. The adsorbate's atoms vibrate harmonically on a rigid slab, with imaginary modes and those under 50 cm⁻¹ raised to that, which understates the entropy of what is loosely bound.", "°C": [200, 300, 400], "forward": {"rev-vdW-DF2_zero_point_change_to_the_top_eV": -0.08, "rev-vdW-DF2_prefactor_over_the_top_at_300_°C_per_s": "4.9e+13", "log10_rate_constant_per_s": {"rev-vdW-DF2": [8.1, 9.2, 9.9], "r²SCAN+rVV10": [7.0, 8.2, 9.1], "optB88-vdW": [8.3, 9.3, 10.0], "RPBE": [10.4, 11.1, 11.5], "range": [3.4, 2.9, 2.4], "range_without_RPBE": [1.3, 1.1, 0.9]}}, "backward": {"rev-vdW-DF2_zero_point_change_to_the_top_eV": 0.02, "rev-vdW-DF2_prefactor_over_the_top_at_300_°C_per_s": "3.7e+11", "log10_rate_constant_per_s": {"rev-vdW-DF2": [-0.3, 1.7, 3.2], "r²SCAN+rVV10": [-0.8, 1.3, 2.8], "optB88-vdW": [-0.4, 1.7, 3.1], "RPBE": [-3.0, -0.5, 1.3], "range": [2.7, 2.2, 1.9], "range_without_RPBE": [0.5, 0.4, 0.4]}}}, "in_rev-vdW-DF2": {"apart": {"Ta(N(CH3)2)3(NH2)*": "Ta to 1 N and 4 Ta; N to 1 Ta (×3)", "Ta(N(CH3)2)2(NH2)*": "Ta to 1 N and 4 Ta; N to 1 Ta (×2)", "N(CH3)2*": "N to 1 Ta"}, "along_the_path": {"before": {"eV_against_the_top_on_the_structures_mesh": -0.6, "parting_Ta1–N6_Å": 2.3, "bonded": "Ta to 1 N and 4 Ta; N to 1 Ta (×3)"}, "top": {"eV_against_the_top_on_the_structures_mesh": 0.0, "parting_Ta1–N6_Å": 3.48, "bonded": "Ta to 1 N and 4 Ta; N to 1 Ta (×3)"}, "after": {"eV_against_the_top_on_the_structures_mesh": -0.41, "parting_Ta1–N6_Å": 3.98, "bonded": "Ta to 1 N and 4 Ta; N to 2 Ta; N to 1 Ta (×2)"}}, "at_the_top": {"bonds_to_the_slab_Å": {"Ta1–N(s)": [2.23], "Ta1–Ta(s)": [2.81, 3.03, 3.18, 3.19], "N6–Ta(s)": [2.07], "N15–Ta(s)": [2.22], "N29–Ta(s)": [2.31]}, "own_bonds_Å": {"C2–N6": 1.46, "N6–C7": 1.47, "Ta1–N15": 2.24, "C11–N15": 1.49, "N15–C16": 1.49, "Ta1–N24": 2.0, "C20–N24": 1.46, "N24–C25": 1.45, "Ta1–N29": 2.1}, "bader_charge_e": -0.46, "bader_charges_e": {"Ta1": 1.62, "C2": 0.29, "N6": -1.14, "C7": 0.32, "C11": 0.28, "N15": -1.19, "C16": 0.3, "C20": 0.33, "N24": -1.14, "C25": 0.34, "N29": -1.27}, "work_function_eV": {"clean": 4.27, "with_it": 3.4}, "d_band_centre_of_the_bonded_atoms_when_clean_eV": 0.9, "largest_move_of_a_slab_atom_Å": 0.22, "wavenumbers_cm-1": "33i 55 76 77 92 106 110 116 136 139 162 178 209 213 217 227 235 252 263 269 277 282 297 308 312 320 336 349 425 488 517 522 525 659 695 721 875 927 931 992 1020 1040 1054 1055 1076 1083 1104 1109 1112 1124 1145 1193 1207 1237 1373 1381 1387 1396 1404 1405 1414 1419 1420 1422 1428 1433 1437 1439 1448 1450 1456 1461 1524 2841 2859 2865 2874 2880 2888 2898 2905 2911 2927 2936 2939 2949 2959 2963 3018 3027 3035 3318 3389", "structure_Å": "Ta1 0.00 0.00 1.34; C2 2.01 -3.94 1.99; H3 2.92 -4.57 2.00; H4 1.70 -3.80 3.04; H5 1.19 -4.48 1.49; N6 2.26 -2.64 1.37; C7 3.23 -1.92 2.20; H8 2.86 -1.85 3.25; H9 3.39 -0.90 1.83; H10 4.20 -2.46 2.21; C11 -3.06 0.57 2.29; H12 -2.85 0.15 3.30; H13 -3.46 -0.22 1.64; H14 -3.85 1.33 2.42; N15 -1.85 1.20 1.72; C16 -1.52 2.35 2.60; H17 -1.40 2.01 3.64; H18 -0.59 2.84 2.27; H19 -2.33 3.10 2.56; C20 0.66 0.16 4.18; H21 1.44 -0.43 4.71; H22 -0.23 -0.48 4.08; H23 0.39 1.02 4.83; N24 1.13 0.61 2.87; C25 2.28 1.48 2.96; H26 2.04 2.42 3.49; H27 3.12 1.00 3.51; H28 2.64 1.72 1.94; N29 -1.23 -1.70 1.51; H30 -2.09 -1.66 2.07; H31 -0.82 -2.63 1.64; Ta(s) 0.58 0.77 -1.30; Ta(s) -1.79 -1.62 -0.73; Ta(s) 1.45 -1.99 -0.42; Ta(s) -2.03 1.69 -0.44; N(s) 1.88 -0.05 0.15"}}, "notes": ["Whatever has over nine atoms other than H is in a wider cell than the rest. Each energy is taken against its own cell's clean slab."], "run_times": ["a search for a fragment's poses with the learned potential PET-MAD (199 atoms): 2,743 s on 16 vCPUs (Intel Xeon).", "a search for a step's saddles with the learned potential PET-MAD (199 atoms): 2,836 s on 16 vCPUs (Intel Xeon).", "rev-vdW-DF2 search for a saddle and its ends in our DFT code, with the learned potential PET-MAD choosing the steps, 2 runs (199 atoms): 1,474 to 8,082 s each on 16 vCPUs (AMD EPYC).", "rev-vdW-DF2 relaxation of a slab in our DFT code (168 atoms): 202 s on 16 vCPUs (Intel Xeon).", "a run of our DFT code that needed more memory, 2 runs (168 to 199 atoms): 312 to 1,025 s each on 16 vCPUs (AMD EPYC, Intel Xeon).", "rev-vdW-DF2 single point on a slab in our DFT code, with a search for lower electronic states, 2 runs (168 to 199 atoms): 890 to 1,243 s each on 32 vCPUs (AMD EPYC, Intel Xeon).", "r²SCAN+rVV10 single point on a slab in our DFT code, with a search for lower electronic states, 2 runs (168 to 199 atoms): 622 to 1,000 s each on 16 vCPUs (AMD EPYC, Intel Xeon).", "optB88-vdW single point on a slab in our DFT code, with a search for lower electronic states, 2 runs (168 to 199 atoms): 252 to 496 s each on 16 vCPUs (AMD EPYC, Intel Xeon).", "RPBE single point on a slab in our DFT code, with a search for lower electronic states, 2 runs (168 to 199 atoms): 348 to 431 s each on 16 vCPUs (Intel Xeon).", "rev-vdW-DF2 single point on a slab in our DFT code, with a search for lower electronic states (168 atoms): 192 s on 16 vCPUs (AMD EPYC).", "searches for saddles and their ends with a learned potential, and not DFT (199 atoms): 35 s on one shared H100.", "rev-vdW-DF2 force constants of an adsorbate by finite differences in our DFT code, 6 runs (199 atoms): 2,646 to 6,119 s each on 16 vCPUs (AMD EPYC, Intel Xeon)."]}